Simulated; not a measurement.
{"material": "amorphous SiO₂/largely crystalline HfO₂ with an oxide layer of 75% Dy and 25% Ca", "family": "dipole layers between amorphous silica and largely crystalline hafnia", "design": {"dopant": "Ca", "codopant": "Dy", "share": 75}, "added_cations_1e14_per_cm2": {"Ca": 1.81, "Dy": 5.44}, "method": "Learned potentials made this structure. NEP89 quenched the two films, and PET-MAD relaxed them, and then, with every mass set to 25 u, melted the middle of the stack at 5000 K, held it at 3200 K for 4.5 ps, cooled it to 1400 K in 9 ps and then to 100 K, and relaxed it. r²SCAN in our DFT code at 500 eV (PAW, Γ point, dipole correction) then relaxed it for up to 12 steps, towards 0.12 eV/Å. Atoms tagged 0 stayed where the potentials put them, and those tagged 2 moved as one body. The undoped stacks' and crystalline oxides' values were calculated beforehand in our DFT code, with the same PAW files. A threshold shift is the vacuum step of a blank, which is the same stack with a layer of HfO₂, less this stack's. The learned potential is poor for open 4f shells, so it melted Y in place of Dy, and only the DFT relaxation tells the two apart. There Dy is trivalent, with its 4f electrons held in the core, so their levels are left out of the gap.", "check_against_measurements": "This method missed its check: for six elements, differences between mean shifts were 0.32 V off, where 0.25 was allowed and predicting no change gives 0.44. That supports a large change's direction, and not its size. The other quantities are unchecked. No measured shift was compared for Ca. Measured with Dy alone, in other stacks: about −0.25 V from a 1 nm cap, of which an unknown share reached the interface (Van Elshocht et al., Journal of Vacuum Science and Technology B 27, 209, 2009).", "limits": "There is no silicon channel, gate metal or fixed charge, and the layer was put at the interface by hand. The potentials have no explicit long-range electrostatics. PET-MAD's energies favour large dipoles more than r²SCAN's do, so it probably exaggerates differences between layers. The slab's free faces can set its gap. The melt's height is fixed by an assumed volume for each oxide, which the added thickness mostly repeats.", "note": "This is one small glass. Its step scatters from glass to glass by 0.6 to 1.2 V, depending on the layer, so only the mean of many is a prediction. A state's shares are as our DFT code divides it among the atoms, and another division would give other shares.", "caution": "Some of these results are doubtful; see the notes after them.", "zero_of_the_shifts": "The blank only adds HfO₂ to HfO₂, which should shift nothing, yet its vacuum step lies 0.26 ± 0.05 V from that of the stack with no layer, for an unknown cause. So the zero of these shifts is unsure by about that much, and those from the blank were mostly more negative than the measured ones.", "threshold_shift_of_all_cells_V": {"mean": -0.595, "standard_error": 0.078, "cells": 128, "mean_from_the_stack_with_no_layer": -0.33}, "r2SCAN": {"vacuum_step_hafnia_less_silica_eV": -2.386, "slab_gap_eV": 3.263, "highest_filled_state_shares": {"O": 0.96, "Si": 0.02, "Hf": 0.0, "Dy": 0.02, "Ca": 0.0}, "lowest_empty_state_shares": {"O": 0.39, "Si": 0.0, "Hf": 0.61, "Dy": 0.0, "Ca": 0.0}, "threshold_shift_V": 0.706, "largest_force_left_eV_per_angstrom": 0.044, "dopants": {"Ca": {"effective_coordination_number": 4.51, "oxygen_bond_angstrom": 2.328, "share_of_its_oxygens_on_Si": 0.9, "share_of_its_oxygens_on_Hf": 0.1}, "Dy": {"effective_coordination_number": 5.16, "oxygen_bond_angstrom": 2.256, "share_of_its_oxygens_on_Si": 0.61, "share_of_its_oxygens_on_Hf": 0.52}}, "Si_O_Si_bridges": 38, "oxygens_on_one_Si": 20, "O_O_bonds": 0}, "structure_from_the_learned_potentials": {"cell_angstrom": [10.5, 10.5, 29.0], "elements": "O O Si O O Si O Si Si O O O Si O O O O O O O O O O Si O O O O O Si Si O Si Si O O O O Si O O O O Si Si O Si Si Si O O Si Si O Si O O O Si O O O Si O Si O O Si O O O Si O O Hf O O O Hf O Hf O O O O O O Hf O O Hf O O O O O Hf O Hf O Hf O Hf O Hf Hf O Hf Hf Hf O Hf O O Hf O O Hf O Hf O Hf O O O O O O O O Hf Hf O Hf O O O O Hf O Hf O O O O O Dy Dy O O O O Dy Ca O O O O Ca Dy Dy O Dy", "tags": "1011100100000111101111000110011001011110001000101000001011010010000110101212212112111221121111211222112222122221212121221122122111121112222112121111111111111111111", "positions_angstrom": [[6.841, 6.343, 10.766], [4.267, 9.809, 8.803], [2.703, 0.943, 11.987], [7.112, 2.634, 15.324], [2.163, 5.504, 13.982], [1.011, 0.326, 6.756], [6.202, 9.382, 6.883], [8.208, 1.479, 14.785], [4.406, 6.244, 7.225], [1.91, 1.123, 5.654], [3.037, 5.492, 7.615], [6.726, 3.792, 5.195], [10.164, 8.204, 6.643], [1.019, 6.413, 10.171], [7.307, 8.803, 11.544], [4.065, 9.122, 12.991], [7.959, 2.984, 11.675], [7.624, 4.59, 7.613], [2.511, 8.236, 9.698], [1.888, 0.088, 13.116], [1.559, 1.972, 11.354], [2.827, 0.086, 10.625], [8.337, 10.475, 7.873], [10.288, 6.881, 9.185], [7.386, 8.302, 8.922], [1.788, 3.846, 9.381], [7.218, 0.408, 14.064], [5.408, 3.419, 7.477], [9.9, 5.67, 8.179], [2.102, 7.334, 10.981], [2.49, 9.038, 13.351], [10.489, 1.35, 7.461], [3.357, 1.663, 6.181], [1.588, 3.597, 10.992], [8.288, 2.269, 6.542], [0.23, 3.943, 11.832], [2.869, 4.035, 11.85], [3.308, 6.482, 11.659], [7.635, 7.703, 10.429], [9.252, 4.658, 5.691], [2.946, 2.609, 7.462], [0.332, 9.541, 6.03], [9.425, 2.119, 13.971], [2.288, 4.052, 7.79], [7.985, 3.82, 6.223], [8.599, 2.178, 9.177], [7.332, 2.358, 10.315], [4.647, 9.438, 7.262], [2.754, 9.758, 9.285], [0.233, 6.815, 6.008], [1.908, 10.267, 7.98], [6.268, 4.406, 8.466], [8.918, 1.454, 7.78], [4.84, 5.424, 5.859], [2.226, 3.216, 16.2], [10.433, 8.205, 8.257], [1.092, 4.398, 16.515], [6.392, 3.658, 9.876], [7.622, 9.087, 7.537], [9.202, 7.234, 10.32], [4.16, 0.255, 6.409], [5.475, 5.844, 8.433], [7.566, 3.668, 16.496], [4.175, 7.852, 7.015], [10.364, 5.351, 6.646], [8.543, 8.26, 6.484], [1.026, 4.237, 6.789], [3.325, 5.288, 12.791], [4.832, 4.856, 13.251], [4.233, 2.712, 5.265], [6.603, 0.997, 10.604], [5.255, 3.833, 5.88], [8.672, 0.828, 16.234], [6.718, 0.86, 23.745], [6.643, 2.468, 19.632], [6.721, 4.359, 23.754], [1.467, 0.858, 23.745], [2.437, 2.15, 17.473], [2.763, 9.6, 23.376], [0.352, 7.861, 20.111], [6.942, 6.286, 19.72], [9.488, 2.608, 21.986], [5.625, 0.781, 20.181], [8.319, 5.57, 13.809], [5.211, 2.49, 18.258], [9.16, 7.86, 23.797], [6.766, 6.106, 21.793], [7.92, 6.374, 15.534], [5.976, 4.415, 20.028], [6.763, 9.61, 21.788], [1.836, 6.074, 19.68], [0.318, 0.796, 20.085], [4.82, 0.704, 16.056], [8.142, 7.946, 19.933], [6.767, 2.616, 21.791], [0.323, 4.4, 20.018], [10.015, 4.482, 17.991], [1.515, 6.104, 21.793], [2.765, 2.604, 23.379], [6.719, 7.861, 23.746], [6.95, 9.64, 19.664], [6.788, 7.909, 15.38], [8.014, 9.606, 23.371], [4.235, 9.602, 21.986], [0.101, 0.858, 22.271], [8.015, 2.606, 23.375], [2.899, 7.83, 20.007], [8.015, 6.106, 23.378], [2.764, 6.101, 23.38], [0.1, 7.856, 22.272], [3.908, 7.854, 23.803], [4.087, 0.804, 17.859], [3.913, 4.352, 23.805], [8.551, 5.824, 18.577], [5.349, 7.854, 22.275], [3.134, 6.504, 17.71], [4.238, 6.104, 21.992], [9.515, 0.673, 18.157], [1.467, 7.853, 23.748], [0.104, 4.357, 22.276], [2.992, 9.506, 18.027], [1.681, 9.642, 19.66], [9.16, 0.854, 23.796], [9.486, 9.608, 21.98], [5.603, 7.971, 20.196], [3.908, 0.848, 23.798], [1.518, 2.614, 21.792], [10.495, 2.504, 18.218], [4.135, 1.439, 12.507], [2.834, 0.927, 19.709], [4.269, 7.986, 18.554], [5.354, 4.356, 22.279], [1.787, 2.645, 14.775], [1.628, 2.528, 19.569], [2.838, 4.293, 19.41], [4.24, 2.606, 21.992], [1.513, 9.605, 21.789], [9.163, 4.355, 23.799], [5.349, 0.854, 22.273], [9.587, 7.185, 16.347], [9.563, 7.803, 18.414], [1.47, 4.356, 23.753], [2.135, 8.412, 14.806], [9.488, 6.107, 21.989], [0.249, 9.563, 18.149], [8.196, 9.414, 17.932], [1.683, 6.714, 15.931], [0.169, 3.998, 14.064], [6.575, 4.926, 16.388], [0.584, 6.281, 18.13], [1.565, 8.235, 12.209], [5.707, 6.536, 18.203], [6.877, 4.93, 12.24], [4.586, 2.528, 14.439], [3.691, 3.902, 16.081], [7.852, 3.158, 18.024], [8.079, 0.928, 19.534], [5.566, 9.625, 18.119], [9.812, 1.679, 11.804], [4.584, 4.645, 17.895], [6.694, 9.853, 16.109], [9.05, 4.277, 16.12], [5.838, 10.187, 12.212]]}, "structure_after_r2SCAN": {"cell_angstrom": [10.5, 10.5, 29.0], "elements": "O O Si O O Si O Si Si O O O Si O O O O O O O O O O Si O O O O O Si Si O Si Si O O O O Si O O O O Si Si O Si Si Si O O Si Si O Si O O O Si O O O Si O Si O O Si O O O Si O O Hf O O O Hf O Hf O O O O O O Hf O O Hf O O O O O Hf O Hf O Hf O Hf O Hf Hf O Hf Hf Hf O Hf O O Hf O O Hf O Hf O Hf O O O O O O O O Hf Hf O Hf O O O O Hf O Hf O O O O O Dy Dy O O O O Dy Ca O O O O Ca Dy Dy O Dy", "tags": "1011100100000111101111000110011001011110001000101000001011010010000110101212212112111221121111211222112222122221212121221122122111121112222112121111111111111111111", "positions_angstrom": [[6.809, 6.4, 10.73], [4.267, 9.809, 8.803], [2.704, 1.004, 11.865], [7.162, 2.871, 14.85], [2.154, 5.666, 13.744], [1.011, 0.326, 6.756], [6.202, 9.382, 6.883], [8.232, 1.669, 14.373], [4.406, 6.244, 7.225], [1.91, 1.123, 5.654], [3.037, 5.492, 7.615], [6.726, 3.792, 5.195], [10.164, 8.204, 6.643], [1.023, 6.414, 10.168], [7.404, 8.875, 11.496], [4.151, 9.176, 12.748], [7.819, 2.796, 11.643], [7.624, 4.59, 7.613], [2.518, 8.204, 9.578], [1.985, 0.16, 13.053], [1.563, 2.034, 11.268], [2.682, 0.056, 10.57], [8.337, 10.475, 7.873], [10.288, 6.881, 9.185], [7.386, 8.302, 8.922], [1.771, 3.869, 9.324], [7.255, 0.579, 13.681], [5.408, 3.419, 7.477], [9.9, 5.67, 8.179], [2.139, 7.356, 10.888], [2.609, 9.127, 13.199], [10.489, 1.35, 7.461], [3.357, 1.663, 6.181], [1.564, 3.642, 10.896], [8.288, 2.269, 6.542], [0.136, 3.988, 11.578], [2.814, 4.105, 11.768], [3.396, 6.53, 11.483], [7.661, 7.725, 10.418], [9.252, 4.658, 5.691], [2.946, 2.609, 7.462], [0.332, 9.541, 6.03], [9.518, 2.253, 13.65], [2.288, 4.052, 7.79], [7.985, 3.82, 6.223], [8.599, 2.178, 9.177], [7.248, 2.301, 10.216], [4.647, 9.438, 7.262], [2.747, 9.737, 9.241], [0.233, 6.815, 6.008], [1.908, 10.267, 7.98], [6.268, 4.406, 8.466], [8.918, 1.454, 7.78], [4.84, 5.424, 5.859], [2.258, 3.384, 15.791], [10.433, 8.205, 8.257], [1.15, 4.552, 16.193], [6.402, 3.698, 9.887], [7.622, 9.087, 7.537], [9.213, 7.223, 10.327], [4.16, 0.255, 6.409], [5.475, 5.844, 8.433], [7.627, 3.891, 16.034], [4.175, 7.852, 7.015], [10.364, 5.351, 6.646], [8.543, 8.26, 6.484], [1.026, 4.237, 6.789], [3.352, 5.371, 12.628], [4.849, 4.902, 13.071], [4.233, 2.712, 5.265], [6.421, 0.978, 10.24], [5.255, 3.833, 5.88], [8.656, 1.041, 15.836], [6.787, 1.087, 23.233], [6.699, 2.69, 19.129], [6.79, 4.587, 23.243], [1.536, 1.085, 23.234], [2.498, 2.316, 17.049], [2.832, 9.828, 22.865], [0.409, 8.094, 19.621], [6.977, 6.513, 19.2], [9.557, 2.835, 21.474], [5.664, 1.002, 19.655], [8.403, 5.673, 13.434], [5.291, 2.72, 17.75], [9.229, 8.087, 23.286], [6.835, 6.334, 21.282], [8.009, 6.586, 15.098], [6.033, 4.645, 19.516], [6.832, 9.837, 21.276], [1.917, 6.281, 19.182], [0.369, 0.996, 19.592], [4.898, 0.892, 15.628], [8.192, 8.154, 19.456], [6.836, 2.844, 21.28], [0.373, 4.601, 19.545], [10.046, 4.658, 17.57], [1.584, 6.331, 21.282], [2.834, 2.831, 22.868], [6.788, 8.088, 23.235], [7.008, 9.852, 19.166], [6.843, 8.084, 14.935], [8.084, 9.834, 22.86], [4.304, 9.83, 21.474], [0.17, 1.085, 21.76], [8.084, 2.833, 22.864], [2.959, 8.051, 19.54], [8.084, 6.334, 22.867], [2.833, 6.329, 22.869], [0.169, 8.084, 21.761], [3.977, 8.081, 23.292], [4.177, 1.004, 17.427], [3.982, 4.579, 23.294], [8.572, 6.053, 18.059], [5.418, 8.081, 21.764], [3.146, 6.667, 17.329], [4.306, 6.332, 21.481], [9.578, 0.878, 17.688], [1.536, 8.081, 23.237], [0.173, 4.584, 21.764], [3.049, 9.732, 17.567], [1.736, 9.856, 19.162], [9.229, 1.082, 23.285], [9.556, 9.835, 21.468], [5.649, 8.192, 19.692], [3.977, 1.076, 23.287], [1.586, 2.841, 21.28], [10.536, 2.688, 17.754], [4.168, 1.517, 12.244], [2.893, 1.131, 19.273], [4.302, 8.2, 18.068], [5.423, 4.584, 21.768], [1.768, 2.811, 14.395], [1.704, 2.727, 19.076], [2.9, 4.485, 18.952], [4.309, 2.834, 21.48], [1.582, 9.832, 21.278], [9.232, 4.582, 23.288], [5.418, 1.082, 21.762], [9.694, 7.392, 15.864], [9.618, 8.02, 17.948], [1.54, 4.584, 23.242], [2.362, 8.569, 14.685], [9.557, 6.334, 21.478], [0.306, 9.765, 17.651], [8.247, 9.6, 17.459], [1.637, 6.866, 15.59], [0.131, 4.183, 13.756], [6.637, 5.142, 15.939], [0.597, 6.482, 17.7], [1.644, 8.272, 12.128], [5.749, 6.779, 17.685], [6.862, 4.881, 12.073], [4.648, 2.658, 14.085], [3.718, 4.068, 15.655], [7.929, 3.39, 17.564], [8.12, 1.139, 19.038], [5.62, 9.826, 17.643], [9.821, 1.742, 11.508], [4.637, 4.862, 17.412], [6.76, 10.023, 15.674], [9.12, 4.478, 15.673], [5.865, 10.252, 11.962]]}, "notes_on_the_results": {"known_limit": "Where our DFT code holds a lanthanide's 4f shell in the core, it uses pslibrary's PAW files with an added f projector. That projector was set by agreement with VASP, so a repeat in VASP isn't wholly independent. "}, "run_times": ["melt and quench of 2 cells with the learned potential PET-MAD, 64 runs (163 atoms): 2,611 to 8,496 s each on 4 vCPUs (AMD EPYC, Intel Xeon).", "r²SCAN relaxation in our DFT code, 128 runs (163 atoms): 133 to 1,072 s each on 16 vCPUs (AMD EPYC, Intel Xeon).", "HSE06 single point in our DFT code, 4 runs (163 atoms): 507 to 1,267 s each on 16 vCPUs (AMD EPYC, Intel Xeon)."]}